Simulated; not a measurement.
{"formula": "Ag3RuO3F3", "space_group": "R3", "property": "relaxed structure and formation energy", "method": {"name": "r²SCAN", "program": "dft", "known_error": "On oxides and halides in our tests, it missed measured formation enthalpies by 0.07 eV per atom and volumes by 1% on average. Its competing phases and elements may have used any of our builds. Put on one zero, their energies agreed within 0.13 meV per atom in nine of ten, but about one magnetic run in fifty ended in another state."}, "notes": ["The hull is built from a list of measured and predicted phases of these elements, in the same method. Most of those were relaxed by a learned potential and then loosely by DFT, which in a few left the potential's cell as it was.", "In our tests the cohesive energies of 22 transition metals missed by 0.4 eV per atom on average, and a compound carries its elements' errors in proportion.", "The states at the Fermi level are averaged over about 0.1 eV.", "A label such as Ag1 counts that element's sites, in the structure's order.", "The formation energy is relative to fcc Ag, hcp Ru, O₂ molecules and F₂ molecules.", "Our list of phases has no other structure of this formula, so none was compared.", "Without a U, r²SCAN can turn an insulating oxide or halide with moments into a metal.", "The calculation leaves out spin–orbit coupling, which is strong on Ru, and can change or remove the moments, and with them the order and any gap.", "r²SCAN can give a metal moments that are too large, or that the real one lacks, and can choose the wrong order."], "caution": "Some of these results are doubtful; see the notes after them.", "structure": {"cell": {"a": 5.857, "c": 13.473}, "sites": [["Ag", "3a", 0, 0, 0], ["Ag", "3a", 0, 0, 0.2274], ["Ag", "3a", 0, 0, 0.5001], ["Ru", "3a", 0, 0, 0.7648], ["O", "9b", 0.0203, 0.2797, 0.8286], ["F", "9b", 0.086, 0.7075, 0.3338]], "relaxed_in": "r²SCAN", "before_relaxation": {"source": "a calculated one from the Open Quantum Materials Database", "space_group": "R3", "cell": {"a": 5.827, "c": 13.493}, "sites": [["Ag", "3a", 0, 0, 0], ["Ag", "3a", 0, 0, 0.2205], ["Ag", "3a", 0, 0, 0.4816], ["Ru", "3a", 0, 0, 0.7474], ["O", "9b", 0.0261, 0.2915, 0.8093], ["F", "9b", 0.0849, 0.7053, 0.3142]]}}, "values": {"formation_energy_eV_per_atom": -1.041, "energy_above_hull_meV_per_atom": 17, "cohesive_energy_eV_per_atom": 3.65, "band_gap_eV": 0.0, "states_at_fermi_level_per_eV_per_atom": 0.4, "unenhanced_sommerfeld_coefficient_mJ_per_K2_per_mol_of_atoms": 0.94, "density_g_per_cm3": 6.59, "volume_Å3_per_atom": 13.34, "magnetic_order": "ferromagnetic", "kind_of_order_is_decided_in_this_method": true, "net_moment_μB_per_formula_unit": 2.0, "dimensions_of_bonding": 3, "is_polar": true, "nearest_neighbours_Å": {"Ru–O": 1.8, "Ru–F": 2.06, "Ag–O": 2.25, "Ag–F": 2.34}, "neighbours": {"Ag1": "3 F at 2.34 Å, 6 O (3 at 2.80 and 3 at 3.02 Å) and 1 Ag at 3.06 Å", "Ag2": "3 O at 2.26 Å, 3 F at 2.47 Å and 1 Ag at 3.06 Å [AgO₃F₃ octahedron, angles 80 to 106°]", "Ag3": "3 O at 2.25 Å and 3 F at 2.75 Å [3 more F at 3.01 Å]", "Ru": "3 O at 1.80 Å and 3 F at 2.06 Å [RuO₃F₃ octahedron, uneven bonds, angles 83 to 99°]", "O": "1 Ru at 1.80 Å and 3 Ag (1 at 2.25, 1 at 2.26 and 1 at 2.80 Å)", "F": "1 Ru at 2.06 Å and 3 Ag (1 at 2.34, 1 at 2.47 and 1 at 2.75 Å)"}, "shortest_distances_of_other_pairs_Å": {"Ag–Ru": 3.17}, "lowest_mixture_of_other_formulas": [{"formula": "AgF", "space_group": "P6_3/mmc", "share_of_atoms": 0.6, "formation_energy_eV_per_atom": -1.159, "structure_is_from": "our own calculations"}, {"formula": "Ru2O5", "space_group": "C2/c", "share_of_atoms": 0.35, "formation_energy_eV_per_atom": -1.031, "structure_is_from": "Alexandria"}, {"formula": "O2", "space_group": "C2/m", "share_of_atoms": 0.05, "formation_energy_eV_per_atom": -0.028, "structure_is_from": "the Materials Project"}], "energy_above_that_mixture_meV_per_atom": 17}, "notes_on_the_results": {"notes": ["DFT reaches this structure both by itself and after a learned potential has taken the relaxation's first steps. No distortion of lower symmetry was looked for, except any that an order of spins or orbitals brings, so the crystal may be unstable against one.", "Through its 6 O and 3 F, Ag1 shares faces with 1 Ag and 1 Ru, edges with 6 Ag and 3 Ru, and corners with 9 Ag. Through its 3 O and 3 F, Ag2 shares a face with 1 Ag, edges with 6 Ag, and corners with 6 Ru. Through its 3 O and 3 F, Ag3 shares a face with 1 Ru, edges with 6 Ag, and corners with 3 Ag (Ag–O–Ag 100°) and 3 Ru. Through its 3 O and 3 F, Ru shares faces with 2 Ag, edges with 3 Ag, and corners with 9 Ag.", "The AgF in the mixture lies 20 meV per atom below a measured form, which is in space group Fm-3m (COD 9008598).", "The Ru ions lie on a symmetry axis and, by a rough count from the net moment, may have their d level partly filled. Uniform strains that split it led to no clearly lower state, but no run started from a Jahn–Teller distortion that alternates from ion to ion. So r²SCAN could have missed a gap that needs such a distortion, or an order of the orbitals or charges."]}, "run_times": {"relaxation_and_ground_state": ["The learned potential PET-MAD, first guess at the structure, which DFT may not use (10 atoms): 13 s on 4 vCPUs (AMD EPYC).", "r²SCAN single point, 13 runs (10 atoms): from 9 s (6×6×6 k-mesh, light settings) to 21 s (256 k-points, spin-polarised, light settings) on 4 vCPUs (AMD EPYC), summing to 3.7 min.", "r²SCAN single point, 12 runs (spin-polarised): from 9 s (10 atoms, 5×5×5 k-mesh, light settings) to 1.9 min (40 atoms, 196 k-points) on 16 vCPUs (AMD EPYC), summing to 5.9 min.", "r²SCAN relaxation, 2 runs (10 atoms, spin-polarised): 13 s (5×5×5 k-mesh, 6 steps) and 34 s (7×7×7 k-mesh, 9 steps) on 16 vCPUs (AMD EPYC).", "r²SCAN single point with band energies, 2 runs (10 atoms, 784 k-points, spin-polarised): 22 s (bands at 26 k-points) and 37 s (bands at 294 k-points) on 16 vCPUs (AMD EPYC).", "Together these used 2.3 vCPU-hours."]}}